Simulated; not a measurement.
{"formula": "C2H10Li2N2O8S2", "space_group": "C2/c", "property": "Seebeck coefficient against doping and temperature", "of": {"carriers": "electrons"}, "method": {"name": "Boltzmann equation at a constant relaxation time, on r²SCAN's bands with spin–orbit coupling and without rVV10", "program": "The DFT code and BoltzTraP2 26.3.1", "known_error": "In our only tests with gaps over 1 eV in r²SCAN, on three oxides and TiCoSb, whose gaps reach 2.2 eV, it fell short of all 14 measured coefficients, typically by a third. Our checks add no k-points between the lines that a note describes, so a value can occasionally be off by several times what they show, above all where many bands cross near an edge, as in a supercell."}, "notes": ["Each mass is that of one parabolic band with as many electrons and the same conductivity or Seebeck coefficient.", "The values without an axis are for grains of all orientations side by side. In so low a symmetry the axes are the conductivity's principal ones, which are found anew at each doping and temperature.", "While one sign of carrier conducts, the coefficient depends on how the relaxation time changes with energy, and not on its length. The second set of values has scattering in proportion to the density of states, which in doped crystals missed measurements by more, nearly always falling short, and sometimes had the wrong sign.", "The highest power factor is sought among the dopings of 10¹⁷ to 10²¹ per cm³ that give the coefficient the carriers' own sign, and leave the Fermi level within 0.5 eV of the gap.", "Doping only moves the Fermi level in the static crystal's bands, which is crude at 10²¹ per cm³. Phonon drag and polarons are left out, and whether the crystal can be so doped or so heated isn't calculated.", "The remaining notes are on the crystal's structure and ground state.", "The gap in r²SCAN+rVV10 is typically 20 to 30% too narrow, by our tests."], "structure": {"cell": {"a": 18.25, "b": 4.819, "c": 10.123, "beta": 99.85}, "sites": [["Li", "8f", 0.2469, 0.0544, 0.1494], ["C", "8f", 0.0127, 0.4904, 0.0753], ["O", "8f", 0.0883, 0.0312, 0.7872], ["O", "8f", 0.1592, 0.0262, 0.0133], ["O", "8f", 0.1639, 0.3658, 0.3674], ["O", "8f", 0.2234, 0.0637, 0.8225], ["N", "8f", 0.0948, 0.4855, 0.6068], ["H", "8f", -0.0024, 0.2912, 0.1148], ["H", "8f", 0.0111, 0.3424, 0.8726], ["H", "8f", 0.113, 0.2926, 0.5827], ["H", "8f", 0.1134, 0.4844, 0.2083], ["H", "8f", 0.1198, 0.3655, 0.0561], ["S", "8f", 0.1574, 0.0576, 0.3705]], "relaxed_in": "r²SCAN+rVV10", "starting_structure": "a measured one from the Crystallography Open Database"}, "values": {"net_doping_per_cm3": [1e+18, 1e+19, 1e+20, 1e+21], "seebeck_coefficient_microvolt_per_K": {"300 K": [-519, -322, null, -30], "600 K": [-597, -400, null, -58], "900 K": [-643, -445, -250, null]}, "seebeck_coefficient_with_scattering_by_density_of_states_microvolt_per_K": {"300 K": [-485, -289, null, -12], "600 K": [-566, -368, null, -30], "900 K": [-610, -412, null, -49]}, "seebeck_coefficient_by_axis_microvolt_per_K": {"best conducting": {"300 K": [-518, -321, -138, null], "600 K": [-599, -401, -208, null], "900 K": [-646, -448, null, null]}, "second": {"300 K": [null, null, null, null], "600 K": [null, null, null, null], "900 K": [null, null, null, null]}, "third": {"300 K": [null, null, null, null], "600 K": [null, null, null, null], "900 K": [null, null, null, null]}}, "conductivity_over_relaxation_time_1e18_per_ohm_m_s": {"300 K": [null, null, null, null], "600 K": [null, null, null, null], "900 K": [null, null, null, null]}, "conductivity_over_relaxation_time_by_axis_1e18_per_ohm_m_s": {"best conducting": {"300 K": [0.044, 0.44, 4.4, null], "600 K": [0.044, 0.44, 4.3, null], "900 K": [0.043, 0.43, null, null]}, "second": {"300 K": [null, null, null, null], "600 K": [null, null, null, null], "900 K": [null, null, null, null]}, "third": {"300 K": [null, null, null, null], "600 K": [null, null, null, null], "900 K": [null, null, null, null]}}, "fermi_level_above_the_conduction_band_bottom_eV": {"300 K": [-0.09, -0.03, 0.05, 0.32], "600 K": [-0.24, -0.12, 0.02, 0.31], "900 K": [-0.4, -0.22, -0.03, 0.3]}, "conductivity_mass_in_electron_masses": {"300 K": [null, null, null, null], "600 K": [null, null, null, null], "900 K": [null, null, null, null]}, "seebeck_mass_in_electron_masses": {"300 K": [1.2, 1.2, null, 1.0], "600 K": [null, null, null, 0.99], "900 K": [null, null, 1.0, null]}, "highest_power_factor_over_relaxation_time_1e10_W_per_m_K2_s": {"300 K": null, "600 K": null, "900 K": null}, "doping_at_that_power_factor_per_cm3": {"300 K": null, "600 K": null, "900 K": null}, "seebeck_coefficient_at_that_power_factor_microvolt_per_K": {"300 K": null, "600 K": null, "900 K": null}, "gap_of_these_bands_eV": 6.58}, "ground_state": {"method": "r²SCAN+rVV10", "program": "dft", "energy_above_hull_meV_per_atom": 52, "magnetic_order": "none"}, "notes_on_the_results": {"notes": ["The bands have a gap of 6.58 eV, against a gap of 6.58 eV without spin–orbit coupling. Without spin–orbit coupling the ground state has a narrower gap, of 6.46 eV, but these bands' own was kept.", "Within 0.3 eV of their bottom, the conduction bands have minima at Γ (one valley) and at the zone-boundary point k = (1, 0, 0) (one valley, 0.29 eV higher). Here k is in the reciprocal axes of the conventional cell. Valleys with a barrier of under 15 meV between them count as one. Where two bands cross, the interpolation can make the crossing look like a valley.", "The sums count the calculated bands' states within 1.2 eV of the band edges, with BoltzTraP2's limit on the Fermi function's argument (fd._FD_XMAX) set to 60. For the second set, our script finds the mean squared velocity at each energy in bins of 0.005 meV, on up to eight randomly shifted k-meshes.", "BoltzTraP2 interpolated the bands from 1,275 k-points that symmetry leaves distinct, and misses further points near the edges by about 1 meV. The crystal's lattice planes lie up to 10.0 Å apart, so each k-point near a band edge was put on a line of 16 across the zone, at right angles to those planes. As a check, the sums were repeated with lines of half as many, and with a Fourier series that is smoother from one line to the next, each time with other random shifts. That changes the given tables of Seebeck coefficients and conductivities by 5% or less, with a coefficient's size taken as at least 86 μV/K and at most 500. Any that it changes by over 5%, or doesn't give, is null, as is an axis's coefficient wherever its conductivity is. So is any mass or power factor that rests on one, or itself changes by over 10%, or whose best doping isn't settled."]}, "run_times": {"this_property": ["r²SCAN single point, 2 runs (52 atoms): 7 s (25 k-points) and 13 s (96 k-points) on 16 vCPUs (AMD EPYC).", "r²SCAN single point with band energies, 2 runs (52 atoms, 25 k-points): 10 s (bands at 14 k-points) and 18 s (bands at 62 k-points) on 16 vCPUs (AMD EPYC).", "r²SCAN+SOC single point with band energies, 3 runs (52 atoms, 25 k-points): from 59 s (bands at 33 k-points) to 79 s (bands at 108 k-points) on 16 vCPUs, summing to 3.4 min.", "r²SCAN+SOC single point with band energies, 6 runs (52 atoms, 25 k-points): from 2.7 min to 9.3 min (both of those: bands at 190 k-points) on 16 vCPUs (Intel Xeon), summing to 35 min.", "BoltzTraP2, band interpolation and Boltzmann transport, 3 runs (52 atoms, 16 bands): from 30 s (647 irreducible k-points) to 36 s (1,275 irreducible k-points) on 4 vCPUs (Intel Xeon), summing to 98 s.", "BoltzTraP2, band interpolation and search for valleys (52 atoms, 16 bands, 139 irreducible k-points): 3 s on 4 vCPUs (AMD EPYC).", "Together these used 10 vCPU-hours."]}}